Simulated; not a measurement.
{"formula": "Ba3PbUS6", "space_group": "R-3c", "property": "relaxed structure and formation energy", "method": {"name": "r²SCAN+rVV10", "program": "dft", "known_error": "On compounds of Pa to Cm in our tests, with or without rVV10, it missed over 50 measured formation enthalpies by 0.07 to 0.08 eV per atom and 147 volumes by 2.2% on average. Its competing phases and elements may have used any of our builds. Put on one zero, their energies agreed within 0.13 meV per atom in nine of ten, but about one magnetic run in fifty ended in another state."}, "notes": ["A learned potential took the relaxation's first steps, and DFT finished it. No distortion of lower symmetry was looked for, except any that an order of spins or orbitals brings, so the crystal may be unstable against one.", "The values with spin–orbit coupling rest on a further run, with no atom moved and the spins started along c. All the others leave it out. With Pa to Cm we haven't tested the coupling's effect on the formation energy against measurement, and it can differ much between functionals and between programs.", "The hull is built from a list of measured and predicted phases of these elements, in the same method. Most of those were relaxed by a learned potential and then loosely by DFT, which in a few left the potential's cell as it was.", "In our tests the cohesive energies of Th to Cm missed by up to 1 eV per atom.", "Without spin–orbit coupling, which lowers free atoms of Tl, Pb, Bi and Po, the cohesive energy is too high.", "The formation energy is relative to bcc Ba, fcc Pb, α-U and orthorhombic S₈.", "Our list of phases has no other structure of this formula, so none was compared.", "A partly filled 5f shell has several states in r²SCAN, and a calculation can end in one that is up to 0.1 eV per atom above the lowest, with another gap and another ranking of the magnetic orders.", "The moments on uranium are the spins alone, without the orbital moment, which opposes the spin and is usually as large or larger. The real moments on uranium, and their order, may be quite different, or they may vanish.", "Uranium has no stable isotope, so this crystal is radioactive.", "Its gap is called direct or indirect in the zone of the magnetic cell, which is twice as large as the crystal's primitive cell and folds its bands. r²SCAN puts the filled 5f levels of uranium too high and the empty ones too low, so the real gap may be much wider than r²SCAN's.", "With spin–orbit coupling a gap in r²SCAN+rVV10 is usually too narrow, so it needn't be nearer the real one than the gap without.", "r²SCAN+rVV10 can choose the wrong magnetic order, or give one to a crystal that really has none."], "caution": "Some of these results are doubtful; see the notes after them.", "structure": {"cell": {"a": 12.245, "c": 14.655}, "sites": [["Ba", "18e", 0.372, 0, 0.25], ["Pb", "6a", 0, 0, 0.25], ["U", "6b", 0, 0, 0], ["S", "36f", 0.0264, 0.1902, 0.3912]], "relaxed_in": "r²SCAN+rVV10", "before_relaxation": {"source": "a guess, made by putting other elements into another crystal's structure, and relaxing or resizing it with learned potentials", "space_group": "R-3c", "cell": {"a": 12.29, "c": 14.699}, "sites": [["Ba", "18e", 0.3726, 0, 0.25], ["Pb", "6a", 0, 0, 0.25], ["U", "6b", 0, 0, 0], ["S", "36f", 0.0269, 0.1897, 0.3921]]}}, "values": {"formation_energy_eV_per_atom": -1.985, "energy_above_hull_meV_per_atom": 0, "cohesive_energy_eV_per_atom": 5.1, "band_gap_eV": 0.98, "gap_is_direct": true, "least_direct_gap_eV": 0.98, "density_g_per_cm3": 5.5, "volume_Å3_per_atom": 28.83, "magnetic_order": "antiferromagnetic", "kind_of_order_is_decided_in_this_method": true, "net_moment_μB_per_formula_unit": 0.0, "formation_energy_with_spin_orbit_eV_per_atom": -1.966, "band_gap_with_spin_orbit_eV": 0.79, "dimensions_of_bonding": 3, "is_polar": false, "nearest_neighbours_Å": {"U–S": 2.7, "Pb–S": 3.01, "Ba–S": 3.17}, "neighbours": {"Ba": "8 S at 3.17 to 3.43 Å", "Pb": "6 S at 3.01 Å [distorted PbS₆ trigonal prism]", "U": "6 S at 2.70 Å [US₆ octahedron]", "S": "1 U at 2.70 Å, 1 Pb at 3.01 Å and 4 Ba at 3.17 to 3.43 Å"}, "shortest_distances_of_other_pairs_Å": {"Pb–U": 3.66}, "lowest_mixture_of_other_formulas": [{"formula": "Ba4US6", "space_group": "R-3c", "share_of_atoms": 0.5, "formation_energy_eV_per_atom": -2.307, "structure_is_by_analogy": true}, {"formula": "Ba2US4", "space_group": "Pbam", "share_of_atoms": 0.318, "formation_energy_eV_per_atom": -2.22, "structure_is_from": "Alexandria"}, {"formula": "PbS", "space_group": "Fm-3m", "share_of_atoms": 0.182, "formation_energy_eV_per_atom": -0.671, "structure_is_from": "the Materials Project"}], "energy_above_that_mixture_meV_per_atom": -3}, "notes_on_the_results": {"notes": ["Through its 8 S, Ba shares faces with 4 Ba and 2 U, edges with 4 Ba and 3 Pb, and corners with 4 Ba, 2 Pb and 2 U. Through its 6 S, Pb shares faces with 2 U, edges with 9 Ba, and corners with 6 Ba. Through its 6 S, U shares faces with 6 Ba and 2 Pb, and corners with 6 Ba.", "The relaxed crystal is itself among the listed phases, one built by analogy with a form of Ba₃AgUS₆.", "Spin–orbit coupling changes the gap by at most a third, and on average narrows the direct gaps by under a third of the least one, so the bands are taken not to be inverted by it. Its band edges weren't searched for again with spin–orbit coupling, so its gap with that may be too wide."]}, "run_times": {"relaxation_and_ground_state": ["The learned potential PET-OMat, first guess at the structure, which DFT may not use (22 atoms): 10 s on 4 vCPUs (AMD EPYC).", "r²SCAN+rVV10 single point, 5 runs (22 atoms, spin-polarised): from 22 s (32 k-points, light settings) to 1.8 min (128 k-points) on 16 vCPUs, summing to 4.3 min.", "r²SCAN+rVV10 single point, 2 runs (44 atoms, 36 k-points, spin-polarised): 9.0 to 10 min each on 32 vCPUs (Intel Xeon).", "r²SCAN+rVV10 relaxation, 3 runs (spin-polarised): from 3.1 min to 4.5 min (both of those: 44 atoms, 16 k-points, 2 steps) on 16 vCPUs, summing to 11 min.", "r²SCAN+rVV10 relaxation (44 atoms, 16 k-points, spin-polarised, 2 steps): 8.9 min on 32 vCPUs (Intel Xeon).", "r²SCAN+rVV10 single point (22 atoms, 32 k-points, light settings): 18 s on 4 vCPUs (Intel Xeon).", "r²SCAN+rVV10 single point, 5 runs (44 atoms, spin-polarised): from 34 s (16 k-points, light settings) to 2.4 min (64 k-points) on 16 vCPUs, summing to 5.5 min.", "r²SCAN+rVV10 single point with band energies, 3 runs (44 atoms, spin-polarised): from 53 s (12 k-points, bands at 13 k-points) to 4.2 min (64 k-points, bands at 39 k-points) on 16 vCPUs (Intel Xeon), summing to 8.6 min.", "r²SCAN+rVV10+SOC single point with band energies (44 atoms, 12 k-points, bands at 13 k-points): 4.2 min on 16 vCPUs (Intel Xeon).", "Together these used 24 vCPU-hours."]}}